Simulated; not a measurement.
{"material": "amorphous SiO₂/largely crystalline HfO₂ with an oxide layer of 75% Be and 25% Y", "family": "dipole layers between amorphous silica and largely crystalline hafnia", "design": {"dopant": "Be", "codopant": "Y", "share": 25}, "added_cations_1e14_per_cm2": {"Be": 5.44, "Y": 1.81}, "method": "Learned potentials made this structure. NEP89 quenched the two films, and PET-MAD relaxed them, and then, with every mass set to 25 u, melted the middle of the stack at 5000 K, held it at 3200 K for 4.5 ps, cooled it to 1400 K in 9 ps and then to 100 K, and relaxed it. r²SCAN at 500 eV (PAW, Γ point, dipole correction) then relaxed it for up to 12 steps, towards 0.12 eV/Å. Atoms tagged 0 stayed where the potentials put them, and those tagged 2 moved as one body. The undoped stacks' and crystalline oxides' values were calculated beforehand in the DFT code, with the same PAW files. A threshold shift is the vacuum step of a blank, which is the same stack with a layer of HfO₂, less this stack's.", "check_against_measurements": "This method missed its check: for six elements, differences between mean shifts were 0.32 V off, where 0.25 was allowed and predicting no change gives 0.44. That supports a large change's direction, and not its size. The other quantities are unchecked. No measured shift was compared for Be. Measured with Y alone, in other stacks: −0.14 V for 0.1 nm of its oxide, and −0.22 V for 0.7 nm (Zheng et al., IEEE Transactions on Electron Devices, 2022).", "limits": "There is no silicon channel, gate metal or fixed charge, and the layer was put at the interface by hand. The potentials have no explicit long-range electrostatics. PET-MAD's energies favour large dipoles more than r²SCAN's do, so it probably exaggerates differences between layers. The slab's free faces can set its gap. The melt's height is fixed by an assumed volume for each oxide, which the added thickness mostly repeats.", "note": "This is one small glass. Its step scatters from glass to glass by 0.6 to 1.2 V, depending on the layer, so only the mean of many is a prediction. A state's shares are as the DFT code divides it among the atoms, and another division would give other shares.", "zero_of_the_shifts": "The blank only adds HfO₂ to HfO₂, which should shift nothing, yet its vacuum step lies 0.26 ± 0.05 V from that of the stack with no layer, for an unknown cause. So the zero of these shifts is unsure by about that much, and those from the blank were mostly more negative than the measured ones. This layer's mean shift is negative from the blank and positive from the stack with no layer, so the calculation doesn't show which way it moves a threshold.", "threshold_shift_of_all_cells_V": {"mean": -0.084, "standard_error": 0.073, "cells": 128, "mean_from_the_stack_with_no_layer": 0.18}, "r2SCAN": {"vacuum_step_hafnia_less_silica_eV": -1.96, "slab_gap_eV": 3.993, "highest_filled_state_shares": {"Si": 0.01, "O": 0.94, "Hf": 0.04, "Be": 0.0, "Y": 0.0}, "lowest_empty_state_shares": {"Si": 0.0, "O": 0.43, "Hf": 0.56, "Be": 0.0, "Y": 0.01}, "threshold_shift_V": 0.355, "largest_force_left_eV_per_angstrom": 0.109, "dopants": {"Be": {"effective_coordination_number": 2.91, "oxygen_bond_angstrom": 1.545, "share_of_its_oxygens_on_Si": 0.75, "share_of_its_oxygens_on_Hf": 0.5}, "Y": {"effective_coordination_number": 5.72, "oxygen_bond_angstrom": 2.336, "share_of_its_oxygens_on_Si": 0.5, "share_of_its_oxygens_on_Hf": 0.67}}, "Si_O_Si_bridges": 37, "oxygens_on_one_Si": 22, "O_O_bonds": 0}, "structure_from_the_learned_potentials": {"cell_angstrom": [10.5, 10.5, 28.0], "elements": "Si Si O O Si O O Si O Si Si Si O O O O Si Si O O O O Si O O O O O Si O Si O O O O O Si O Si O Si O O O O O O O O O Si O Si Si Si Si O Si O O O O O Si Si O O O O O O Si O Hf O Hf O O O O O O O O O Hf O Hf Hf O O O O O O Hf Hf O Hf Hf O O O O O O Hf Hf O Hf Hf Hf O O Hf O Hf O O Hf O Hf O O Hf Hf O Hf O O O O O O Hf O O O O Hf O Hf O O O Be O Y Be O Y O Be O O Be Be O O Be O", "tags": "01100001000110100010110101011010010101101011100000010111000111101101010122212111112121121221121211112112222111212221222222221211222111221122111111111111111111111", "positions_angstrom": [[4.136, 7.156, 6.317], [7.643, 9.084, 12.603], [6.586, 10.17, 12.009], [8.192, 3.64, 8.636], [0.783, 10.255, 5.969], [3.46, 0.611, 9.001], [5.888, 6.121, 8.536], [3.993, 6.467, 11.536], [10.328, 5.417, 7.914], [1.398, 2.364, 6.463], [1.23, 7.497, 5.888], [7.345, 5.136, 15.776], [10.376, 7.202, 12.028], [1.045, 3.868, 6.039], [1.906, 3.69, 9.418], [9.166, 0.664, 8.834], [3.33, 0.616, 7.394], [4.938, 7.411, 8.933], [7.525, 3.484, 15.649], [4.761, 0.127, 6.855], [5.863, 1.765, 13.105], [2.623, 1.808, 13.87], [5.347, 4.935, 7.514], [3.485, 0.068, 11.588], [4.253, 4.158, 8.423], [3.842, 7.198, 15.268], [7.31, 9.97, 7.07], [1.265, 6.299, 9.924], [0.81, 4.994, 13.934], [4.71, 5.647, 6.198], [8.582, 2.221, 9.555], [0.608, 2.029, 7.844], [0.932, 1.259, 5.334], [1.467, 1.3, 10.386], [3.703, 7.352, 7.876], [3.826, 5.026, 10.872], [5.804, 9.42, 7.138], [3.866, 2.515, 10.625], [1.529, 0.737, 14.547], [8.168, 1.87, 6.689], [0.852, 2.457, 9.432], [9.794, 10.191, 6.566], [7.626, 0.962, 15.668], [9.102, 9.397, 11.897], [2.594, 7.091, 12.042], [0.265, 6.257, 5.445], [1.03, 7.616, 7.518], [5.348, 8.243, 6.07], [2.071, 10.156, 6.988], [5.714, 8.797, 8.642], [7.937, 3.423, 7.062], [9.96, 2.772, 10.191], [8.584, 0.428, 7.312], [3.072, 1.093, 10.456], [3.475, 3.864, 9.806], [1.189, 6.378, 11.54], [6.418, 3.913, 6.885], [10.377, 4.962, 6.352], [2.784, 7.264, 5.46], [4.626, 7.487, 10.489], [1.249, 4.96, 12.351], [7.358, 1.928, 10.614], [1.067, 1.271, 16.025], [0.256, 6.779, 8.683], [7.11, 1.276, 12.124], [9.733, 4.816, 14.001], [2.973, 2.084, 6.764], [9.71, 7.717, 9.49], [0.846, 8.879, 5.118], [2.571, 9.961, 14.602], [8.918, 4.305, 6.107], [7.686, 9.823, 15.784], [3.626, 0.321, 22.818], [10.246, 7.318, 21.354], [6.112, 2.069, 21.054], [1.836, 5.204, 19.014], [6.11, 5.568, 21.062], [8.649, 5.844, 16.457], [10.013, 7.36, 19.237], [7.606, 7.707, 18.507], [5.558, 2.205, 17.46], [1.878, 4.263, 14.896], [0.86, 9.067, 21.062], [0.342, 0.332, 13.594], [0.858, 5.569, 21.068], [2.185, 6.424, 16.226], [9.217, 2.243, 17.422], [2.333, 2.07, 22.446], [6.08, 9.049, 18.594], [8.874, 3.818, 22.823], [8.835, 2.074, 20.859], [7.216, 5.86, 14.311], [10.397, 0.188, 19.11], [3.588, 2.076, 20.862], [4.193, 9.045, 17.848], [10.245, 3.819, 21.351], [0.698, 1.72, 17.914], [4.826, 8.958, 13.843], [5.45, 5.457, 18.422], [3.901, 1.967, 18.7], [6.11, 9.068, 21.059], [0.953, 6.558, 14.578], [2.15, 3.11, 18.414], [3.586, 9.067, 20.866], [3.624, 3.818, 22.821], [8.832, 5.568, 20.866], [2.332, 5.567, 22.451], [2.476, 8.953, 18.838], [5.042, 0.387, 19.329], [9.106, 9.102, 18.602], [2.332, 9.067, 22.45], [4.271, 0.331, 13.351], [8.874, 0.321, 22.813], [8.873, 7.318, 22.824], [7.581, 9.067, 22.447], [9.002, 9.311, 16.583], [10.249, 0.319, 21.346], [6.433, 3.817, 22.872], [3.583, 5.568, 20.864], [7.583, 2.07, 22.443], [3.623, 7.318, 22.819], [4.998, 0.319, 21.348], [6.435, 0.32, 22.872], [1.183, 3.817, 22.878], [9.108, 5.666, 18.496], [7.581, 5.567, 22.449], [5.19, 7.252, 19.282], [3.972, 9.158, 15.86], [1.186, 0.32, 22.872], [1.183, 7.321, 22.882], [6.433, 7.319, 22.875], [0.713, 5.747, 17.467], [7.577, 10.439, 18.792], [10.342, 4.16, 19.251], [4.995, 3.818, 21.347], [8.835, 9.065, 20.864], [2.399, 0.553, 18.408], [2.108, 7.175, 19.411], [0.861, 2.07, 21.059], [4.996, 7.316, 21.348], [7.887, 9.17, 14.254], [5.754, 2.276, 15.464], [3.402, 5.529, 17.68], [7.39, 4.548, 18.683], [8.519, 1.284, 12.844], [9.682, 8.14, 10.964], [7.413, 7.504, 12.412], [7.453, 2.208, 18.858], [4.412, 7.484, 13.9], [2.074, 8.348, 16.876], [9.261, 6.895, 14.181], [4.374, 3.464, 14.974], [9.652, 0.283, 12.724], [5.979, 5.481, 16.547], [4.808, 3.757, 19.309], [6.51, 6.483, 13.121], [8.463, 2.242, 16.09], [6.3, 9.231, 16.465], [4.701, 0.583, 15.392], [2.961, 3.21, 14.55], [4.961, 6.429, 12.864]]}, "structure_after_r2SCAN": {"cell_angstrom": [10.5, 10.5, 28.0], "elements": "Si Si O O Si O O Si O Si Si Si O O O O Si Si O O O O Si O O O O O Si O Si O O O O O Si O Si O Si O O O O O O O O O Si O Si Si Si Si O Si O O O O O Si Si O O O O O O Si O Hf O Hf O O O O O O O O O Hf O Hf Hf O O O O O O Hf Hf O Hf Hf O O O O O O Hf Hf O Hf Hf Hf O O Hf O Hf O O Hf O Hf O O Hf Hf O Hf O O O O O O Hf O O O O Hf O Hf O O O Be O Y Be O Y O Be O O Be Be O O Be O", "tags": "01100001000110100010110101011010010101101011100000010111000111101101010122212111112121121221121211112112222111212221222222221211222111221122111111111111111111111", "positions_angstrom": [[4.136, 7.156, 6.317], [7.752, 8.935, 12.431], [6.692, 10.049, 11.886], [8.192, 3.64, 8.636], [0.783, 10.255, 5.969], [3.46, 0.611, 9.001], [5.888, 6.121, 8.536], [4.093, 6.406, 11.524], [10.328, 5.417, 7.914], [1.398, 2.364, 6.463], [1.23, 7.497, 5.888], [7.613, 4.883, 15.525], [10.488, 7.126, 12.013], [1.045, 3.868, 6.039], [1.923, 3.676, 9.421], [9.166, 0.664, 8.834], [3.33, 0.616, 7.394], [4.938, 7.411, 8.933], [7.795, 3.237, 15.406], [4.761, 0.127, 6.855], [5.988, 1.608, 13.03], [2.788, 1.661, 13.763], [5.347, 4.935, 7.514], [3.51, -0.007, 11.532], [4.253, 4.158, 8.423], [4.094, 7.021, 15.189], [7.31, 9.97, 7.07], [1.344, 6.339, 9.872], [0.988, 4.858, 13.795], [4.71, 5.647, 6.198], [8.605, 2.218, 9.526], [0.608, 2.029, 7.844], [0.932, 1.259, 5.334], [1.469, 1.293, 10.397], [3.703, 7.352, 7.876], [3.892, 4.986, 10.848], [5.804, 9.42, 7.138], [3.878, 2.484, 10.63], [1.678, 0.601, 14.415], [8.168, 1.87, 6.689], [0.863, 2.451, 9.433], [9.794, 10.191, 6.566], [7.848, 0.708, 15.52], [9.212, 9.317, 11.776], [2.699, 7.013, 12.059], [0.265, 6.257, 5.445], [1.03, 7.616, 7.518], [5.348, 8.243, 6.07], [2.071, 10.156, 6.988], [5.714, 8.797, 8.642], [7.937, 3.423, 7.062], [9.969, 2.774, 10.177], [8.584, 0.428, 7.312], [3.071, 1.071, 10.459], [3.494, 3.831, 9.802], [1.305, 6.332, 11.487], [6.418, 3.913, 6.885], [10.377, 4.962, 6.352], [2.784, 7.264, 5.46], [4.66, 7.477, 10.492], [1.37, 4.866, 12.203], [7.374, 1.89, 10.561], [1.255, 1.15, 15.893], [0.256, 6.779, 8.683], [7.218, 1.151, 12.024], [9.925, 4.669, 13.926], [2.973, 2.084, 6.764], [9.69, 7.662, 9.489], [0.846, 8.879, 5.118], [2.698, 9.804, 14.482], [8.918, 4.305, 6.107], [7.881, 9.579, 15.605], [3.926, 0.026, 22.587], [10.546, 7.024, 21.123], [6.412, 1.775, 20.823], [2.131, 4.925, 18.804], [6.41, 5.274, 20.83], [8.879, 5.62, 16.259], [10.314, 7.078, 19.01], [7.887, 7.428, 18.292], [5.853, 1.966, 17.269], [2.131, 4.168, 14.716], [1.161, 8.772, 20.831], [0.468, 0.228, 13.477], [1.159, 5.275, 20.836], [2.435, 6.167, 16.036], [9.445, 1.975, 17.241], [2.633, 1.775, 22.215], [6.314, 8.764, 18.378], [9.175, 3.523, 22.592], [9.136, 1.78, 20.628], [7.462, 5.67, 14.09], [10.72, -0.138, 18.888], [3.888, 1.782, 20.631], [4.379, 8.78, 17.72], [10.546, 3.524, 21.12], [0.936, 1.536, 17.797], [4.98, 8.8, 13.731], [5.721, 5.162, 18.183], [4.18, 1.688, 18.472], [6.411, 8.773, 20.828], [1.144, 6.416, 14.456], [2.466, 2.868, 18.24], [3.887, 8.772, 20.634], [3.924, 3.524, 22.59], [9.133, 5.273, 20.635], [2.632, 5.273, 22.22], [2.616, 8.687, 18.661], [5.361, 0.127, 19.099], [9.366, 8.8, 18.353], [2.632, 8.773, 22.218], [4.419, 0.148, 13.239], [9.175, 0.027, 22.582], [9.173, 7.024, 22.593], [7.881, 8.773, 22.216], [9.216, 8.962, 16.309], [10.549, 0.025, 21.115], [6.734, 3.523, 22.641], [3.884, 5.273, 20.633], [7.883, 1.775, 22.212], [3.923, 7.023, 22.588], [5.299, 0.025, 21.117], [6.736, 0.026, 22.641], [1.484, 3.523, 22.647], [9.379, 5.377, 18.276], [7.881, 5.273, 22.218], [5.489, 6.949, 19.05], [4.096, 9.0, 15.749], [1.486, 0.025, 22.641], [1.483, 7.026, 22.651], [6.733, 7.025, 22.644], [0.983, 5.466, 17.28], [7.868, 10.131, 18.566], [10.635, 3.817, 19.016], [5.295, 3.524, 21.116], [9.135, 8.77, 20.633], [2.675, 0.324, 18.161], [2.421, 6.889, 19.242], [1.161, 1.776, 20.828], [5.296, 7.022, 21.117], [8.003, 8.952, 14.073], [5.973, 2.08, 15.281], [3.669, 5.256, 17.468], [7.674, 4.269, 18.449], [8.635, 1.162, 12.72], [9.752, 8.037, 10.953], [7.535, 7.371, 12.17], [7.685, 1.9, 18.64], [4.708, 7.316, 13.854], [2.232, 8.112, 16.722], [9.466, 6.801, 14.157], [4.565, 3.261, 14.889], [9.775, 0.169, 12.6], [6.246, 5.187, 16.312], [5.106, 3.475, 19.093], [6.73, 6.298, 12.908], [8.703, 1.982, 15.897], [6.508, 8.994, 16.299], [4.857, 0.408, 15.282], [3.163, 3.045, 14.426], [5.152, 6.285, 12.774]]}, "run_times": ["melt and quench of 2 cells with the learned potential PET-MAD, 64 runs (161 atoms): 2,073 to 7,025 s each on 4 vCPUs (AMD EPYC, Intel Xeon).", "r²SCAN relaxation, 128 runs (161 atoms): 112 to 794 s each on 16 vCPUs (AMD EPYC, Intel Xeon).", "HSE06 single point, 4 runs (161 atoms): 350 to 705 s each on 16 vCPUs (AMD EPYC, Intel Xeon)."]}